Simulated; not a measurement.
{"formula": "Ga2GeO5", "space_group": "Cmcm", "property": "doping limits", "method": {"name": "r²SCAN supercells of the charged native defects, at one k-point, corrected for their size, and set against HSE06's band edges", "program": "VASP 6.6.1, with our DFT code for the band edges and the permittivity, and pydefect 0.10.1 for the correction", "known_error": "Where two crystals' limits differed by 0.75 eV or more, the one with the lower value had reached the higher measured carrier density in 26 of 26 p-type pairs, mostly against three oxides, and 36 of 47 n-type ones, and in wide gaps the limits can be too hopeful by 0.7 eV or more."}, "notes": ["The limits are from vacancies of Ga, Ge and O; interstitial Ga, Ge and O; the antisites O on Ga, O on Ge, Ga on O, Ge on O, Ge on Ga and Ga on Ge. Net charges are in brackets, with any spin. With its electrons paired, each is taken at its usual charges, or, if it has none, at growing charges of both signs, up to one that is too great for it, and beyond 4 only as far as its ions' full charges lead. Unpaired electrons are tried where one of those states has a level for them. A listed state needn't be the defect's stable one anywhere in the gap, and at a high charge may include carriers that the host traps beside it. The supercell has 80 atoms, and its images lie 9.6 Å apart. There, at one mean-value k-point, away from Γ, VASP relaxed 130 defect structures with PBEsol, and then, with r²SCAN, each defect's best at each charge that it held. A relaxation stops, often at its first step in the second functional, once it is predicted to gain under 4 meV more in the first or 8 meV in the second, and that gain is counted. One that runs out of steps may have up to 50 meV left. The size correction (after Kumagai and Oba) uses a static permittivity of 10 to 36 by axis.", "A limit is the Fermi level at which the first of these native defects costs nothing, and says nothing of whether a dopant dissolves or is shallow.", "The remaining notes are on the crystal's structure and ground state.", "The gap in r²SCAN is typically 20 to 30% too narrow, by our tests."], "caution": "Some of these results are doubtful; see the notes after them.", "values": {"host_band_gap_eV": 4.55, "p_type_limit_above_valence_band_eV": 2.31, "n_type_limit_below_conduction_band_eV": 0.68, "growth_for_these_limits": "the best for each doping"}, "structure": {"cell": {"a": 3.65, "b": 9.767, "c": 9.594}, "sites": [["Ga", "8f", 0, 0.133, 0.0678], ["Ge", "4c", 0, 0.8149, 0.25], ["O", "4c", 0, 0.2566, 0.25], ["O", "8f", 0, 0.0549, 0.6157], ["O", "8f", 0, 0.3112, 0.589]], "relaxed_in": "r²SCAN", "starting_structure": "a calculated one from the Alexandria database"}, "ground_state": {"method": "r²SCAN", "program": "our DFT code", "energy_above_hull_meV_per_atom": 56, "magnetic_order": "none"}, "notes_on_the_results": {"notes": ["Aligned by the mean electrostatic potential, HSE06's valence-band top lies 0.78 eV below r²SCAN's, and its conduction-band bottom 0.33 eV above r²SCAN's, whose gap is 3.44 eV with the supercell's settings. The chemical potentials are bounded by the crystal's competing phases, calculated in our DFT code with r²SCAN at 0 K, and by O₂ at 1000 K and 1 bar, with free energies from CODATA and the NIST-JANAF tables. Any lower form of its own formula is ignored. These energies put the crystal 56 meV per atom above its competing phases of other formulas, so it is taken as level with them, which narrows the chemical potentials' range or fixes them. No growth is in equilibrium with so unstable a crystal. Its own atoms' chemical potentials are on average 0.06 eV higher than those that are used, and one element's may be many times that, which could shift a limit either way.", "p-type limit: 2.31 eV, counted from the valence-band top into the gap. With the Fermi level there, Ge on Ga (+) costs nothing. This is with chemical potentials, counted from the elements at 0 K, of −3.57 eV for Ga, −3.25 eV for Ge and −1.10 eV for O, in equilibrium with O₂ gas at 1000 K and 1 bar, solid Ga₂O₃ from the Materials Project and solid GeO₂ from the Materials Project.", "In that growth, with the Fermi level at the valence-band top, the formation energies, in the order in which the donors would pin it, are −2.31 eV for Ge on Ga (+), −3.34 eV for the O vacancy (2+), −4.71 eV for interstitial Ga (3+), −8.41 eV for Ge on O (6+), −6.81 eV for Ga on O (5+), −5.36 eV for interstitial Ge (4+), −4.98 eV for Ge on O (5+, spin 1/2), −3.87 eV for Ga on O (4+, spin 1/2), −3.62 eV for Ge on O (4+), −2.28 eV for interstitial Ge (3+, spin 1/2), −1.50 eV for Ga on O (3+), −0.10 eV for interstitial Ge (2+), −0.02 eV for interstitial Ga (2+, spin 1/2), 0.27 eV for Ge on O (3+, spin 1/2), 0.61 eV for the O vacancy (+, spin 1/2), 2.60 eV for Ga on O (2+, spin 1/2), 2.87 eV for Ge on O (2+), 4.79 eV for O on Ga (2+, spin 1/2), 5.78 eV for O on Ge (2+, spin 1), 3.33 eV for interstitial Ga (+), 5.77 eV for O on Ga (+, spin 1), 5.93 eV for Ga on O (+), 6.43 eV for O on Ge (+, spin 3/2) and 6.67 eV for Ge on O (+, spin 1/2). For a lower form of Ga on O (5+) there is only a rough estimate from PBEsol, by which it would pin the Fermi level later. Ge on Ga (+) has 6 O at 1.85 to 2.15 Å, where Ga had 6 O at 1.89 to 2.30 Å.", "n-type limit: 0.68 eV, counted from the conduction-band bottom into the gap. With the Fermi level there, Ga on Ge (−) costs nothing. This is with chemical potentials, counted from the elements at 0 K, of −1.13 eV for Ga, 0.00 eV for Ge and −2.73 eV for O, in equilibrium with elemental Ge, solid Ga₂O₃ from the Materials Project and solid GeO₂ from the Materials Project.", "In that growth, with the Fermi level at the conduction-band bottom, the formation energies, in the order in which the acceptors would pin it, are −0.68 eV for Ga on Ge (−), 0.22 eV for the Ga vacancy (3−), 1.83 eV for the Ge vacancy (4−), 1.01 eV for interstitial O (2−), 2.98 eV for the Ge vacancy (3−, spin 1/2), 2.55 eV for the Ga vacancy (2−, spin 1/2), 4.65 eV for O on Ga (3−), 6.46 eV for O on Ge (4−), 7.00 eV for Ge on O (4−), 6.23 eV for Ga on O (3−), 4.61 eV for Ge on O (2−), 7.34 eV for O on Ge (3−, spin 1/2), 5.89 eV for O on Ga (2−, spin 1/2), 3.21 eV for interstitial O (−, spin 1/2), 6.54 eV for Ga on O (2−, spin 1/2), 6.79 eV for O on Ge (2−), 4.97 eV for Ge on O (−, spin 1/2), 6.37 eV for Ga on O (−), 8.42 eV for O on Ga (−) and 9.19 eV for O on Ge (−, spin 1/2). Where a defect costs more at a greater charge, by these energies it never takes that charge with the Fermi level in the gap. For O on Ge (6−) there is only a rough estimate from PBEsol, by which it would pin the Fermi level later. Ga on Ge (−) has 6 O at 1.86 to 2.06 Å, where Ge had 6 O at 1.81 to 1.98 Å.", "HSE06 often falls short in a gap this wide. DD-RSH-CAM, a hybrid whose exact exchange follows the crystal's screening in r²SCAN, puts the band edges 6.1 eV apart, by our DFT code and without spin–orbit coupling. In oxides that is often 0.5 eV or more too wide. With its edges in place of HSE06's, the same defects would give a p-type limit of 3.48 eV and an n-type limit of 1.07 eV. In our tests on four oxides and nitrides, published n-type limits lay within about 0.2 eV of DD-RSH-CAM's, and three p-type ones between the two hybrids'.", "O on Ga (3+), O on Ge (4+) and O on Ge (3+) are left out, since each doesn't hold that charge here, and takes electrons from the valence band or from distant atoms. O on Ga (5−), O on Ga (4−), Ga on Ge (3−), Ga on Ge (2−), Ge on O (3−) and Ge on Ga (−) are left out, since each doesn't hold that charge here, and gives electrons to the conduction band or to distant atoms. Whether a defect holds a charge was tested only in PBEsol or r²SCAN, so a state that is left out might be held with the Fermi level between r²SCAN's band edge and HSE06's. A hole or an electron in a wide orbital that is made of a band's own states is taken to move with that band's edge from r²SCAN to HSE06. The formation energies above include that change, which is 0.33 eV for interstitial Ga (2+, spin 1/2)."]}, "run_times": {"this_property": ["Our DFT code, r²SCAN single point (16 atoms, 81 k-points): 7 s on 4 vCPUs (AMD EPYC).", "Our DFT code, HSE06 single point with band energies (16 atoms, 30 k-points, bands at 3 k-points): 43 s on 16 vCPUs (AMD EPYC).", "Our DFT code, r²SCAN single point with band energies (16 atoms, 108 k-points, bands at 4 k-points): 9 s on 4 vCPUs (AMD EPYC).", "Our DFT code, r²SCAN DFPT Γ-point phonons, permittivity and Born charges with their ground state (16 atoms, 81 k-points, further k-points of its own for the field's response): 37 s on 16 vCPUs (AMD EPYC).", "pydefect, finite-size charge corrections, 177 runs: 2 to 4 s each on 4 vCPUs, summing to 10 min.", "Our DFT code, r²SCAN DFPT permittivity and Born charges with their ground state (16 atoms, 81 k-points, further k-points of its own for the field's response): 11 s on 16 vCPUs (AMD EPYC).", "Our DFT code, RPA@r²SCAN dielectric matrix at one q-point with its ground state (16 atoms, 5 k-points, 713 empty bands, 150 eV screening cutoff): 18 s on 16 vCPUs (Intel Xeon).", "Our DFT code, DD-RSH-CAM single point (16 atoms, 30 k-points): 26 s on 16 vCPUs (AMD EPYC).", "Our DFT code, DD-RSH-CAM's screened stand-in single point with band energies (16 atoms, 30 k-points, bands at 3 k-points): 50 s on 16 vCPUs (Intel Xeon).", "Its runs, timed or not, include those on the perfect crystal, and any on an element, but not those behind its hull of competing phases."]}}